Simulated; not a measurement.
{"formula": "CuNiS2", "space_group": "Cmc2_1", "property": "band gap", "method": {"name": "HSE06, without phonons or spin–orbit coupling", "program": "dft", "known_error": "In our tests on 44 magnetic insulators of 3d metals, HSE06 missed the measured gap, mostly an edge of absorption, by 0.7 eV on average, and was usually too wide."}, "notes": ["Whether the gap is direct is judged in the zone of the magnetic cell, which is twice as large as the crystal's primitive cell and folds its bands.", "HSE06 can open a false gap in a magnetic chalcogenide, pnictide or intermetallic compound of V, Cr, Fe, Co or Ni that is really a metal, or make a real gap far too wide: in one of our tests three times the measured one."], "caution": "The crystal's structure or ground state is in some doubt; see the notes after the results.", "structure": {"cell": {"a": 3.335, "b": 13.653, "c": 5.743}, "sites": [["Cu", "4a", 0, 0.0724, 0], ["Ni", "4a", 0, 0.3342, 0.0535], ["S", "4a", 0, 0.0813, 0.3833], ["S", "4a", 0, 0.2055, 0.7923]], "relaxed_in": "r²SCAN", "starting_structure": "a calculated one from the Alexandria database"}, "values": {"band_gap_eV": 0.42, "gap_type": "indirect", "least_direct_gap_eV": 0.73, "sizes_of_the_largest_moments_within_atomic_spheres_μB": {"Ni": 0.93}}, "ground_state": {"method": "r²SCAN", "program": "dft", "energy_above_hull_meV_per_atom": 20, "band_gap_eV": 0.0, "magnetic_order": "antiferromagnetic"}, "notes_on_the_results": {"notes": ["The remaining notes are on the crystal's structure and ground state.", "DFT often gives a metal weak moments that the real one lacks, so this one's may not be real.", "The ground state's bands, in r²SCAN, touch or overlap only slightly, and that functional can close a real gap."]}, "run_times": {"this_property": ["HSE06 single point with band energies, 3 runs (16 atoms, 64 k-points, spin-polarised): from 3.2 min (bands at 7 k-points) to 3.5 min (bands at 16 k-points) on 16 vCPUs (AMD EPYC), summing to 10 min.", "PBEsol+U single point, 4 runs (16 atoms, 12 k-points, spin-polarised): 8 to 12 s each on 4 vCPUs (AMD EPYC), summing to 42 s.", "PBEsol+U search for the lowest filling of the orbitals (16 atoms, 12 k-points, spin-polarised, light settings): 30 s on 4 vCPUs (AMD EPYC).", "HSE06 single point with band energies (16 atoms, 64 k-points, bands at 7 k-points, spin-polarised): 18 min on 16 vCPUs (AMD EPYC).", "Together these used 7.5 vCPU-hours."]}}